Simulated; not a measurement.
{"formula": "SrSc2F8", "space_group": "C2/m", "property": "orbital make-up of the electronic states", "method": {"name": "r²SCAN, with Löwdin's projections of the states", "program": "our DFT code", "known_error": "In our tests on 61 crystals, our DFT code and VASP agreed within 0.05 eV on a centre and 1 point on a share nine times in ten, but another choice of orbitals often changes a share by 10 to 60% of itself, and typically moves a centre by 0.1 eV, or by 0.3 for an early metal's d and 0.7 for a metal's p."}, "notes": ["Our DFT code projects the states on free atoms' orbitals, made orthogonal by Löwdin's method, and our own script averages over energy, so counts and shares are approximate.", "A shell's centre is the mean energy of the middle 80% of its filled states, over all its element's atoms, and its marks are the means around their 10% and 90% points. Its count includes its share of the bonds, so a formally empty shell has one too.", "What a shell has below the lowest energy that is counted, as in the 2s bands of N, O and F, is left out, so its count can be short.", "Energies are from the valence-band top, and states are counted down to −12 eV. A shell may have gaps between its marks, so its centre is a mean and needn't be a level. Weight in a distant band can pull a mark far out, and the centre too.", "The shares of the highest filled and the lowest empty state are means over any states that are degenerate with them. Those within 0.3 eV can differ, since a flatter band nearby can outweigh that state.", "The rest of the states lies in shells that aren't named, such as most elements' outer s, or in no orbital, as between the atoms. Most metals' empty p shells aren't projected on, so their neighbours' counts and shares take in part of that weight.", "The empty d shell of Sr is projected on for the shares, and not for the counts.", "The d shells of Sr and Sc are wide enough to take in part of the neighbours' states, so their weight in the filled states can be too high.", "The remaining notes are on the crystal's structure and ground state.", "The gap of a halide in r²SCAN is typically 25 to 35% too narrow, by our tests."], "values": {"filled_shells": {"Sc 3d": {"electrons_per_atom": 1.0, "centre_eV": -2.68, "lower_mark_eV": -3.6, "upper_mark_eV": -1.2}, "F 2p": {"electrons_per_atom": 5.6, "centre_eV": -1.85, "lower_mark_eV": -3.4, "upper_mark_eV": -0.5}}, "shares_within_0.3_eV_of_the_valence_band_top_percent": {"F 2p": 98, "Sc 3d": 1, "the rest": 1}, "shares_within_0.3_eV_of_the_conduction_band_bottom_percent": {"Sc 3d": 93, "F 2p": 4, "Sr 4d": 1, "the rest": 1}, "shares_of_the_highest_filled_state_percent": {"F 2p": 99}, "shares_of_the_lowest_empty_state_percent": {"Sc 3d": 95, "F 2p": 2, "the rest": 2}}, "structure": {"cell": {"a": 6.547, "b": 9.784, "c": 4.026, "beta": 100.07}, "sites": [["Sr", "2a", 0, 0, 0], ["Sc", "4h", 0, 0.3237, 0.5], ["F", "4g", 0, 0.2593, 0], ["F", "4i", 0.3928, 0, 0.2216], ["F", "8j", 0.1894, 0.1388, 0.5674]], "relaxed_in": "r²SCAN", "starting_structure": "a calculated one from the Alexandria database"}, "ground_state": {"method": "r²SCAN", "program": "our DFT code", "energy_above_hull_meV_per_atom": 13, "magnetic_order": "none"}, "run_times": {"this_property": ["Our DFT code, r²SCAN single point with density of states, 2 runs (11 atoms, 175 k-points, 1,694-point k-mesh for the density of states): 18 to 19 s each on 16 vCPUs (AMD EPYC).", "Of these, the runs added for the analysis of the shells (methods run: r²SCAN) used 5.1 vCPU-minutes.", "Of these, the runs added for the analysis of the band edges (methods run: r²SCAN) used 4.8 vCPU-minutes.", "A calculation may also rest on runs that weren't added for it."]}}